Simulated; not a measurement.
{"formula": "Na6UO6", "space_group": "R-3", "property": "spin–orbit splittings at the band edges", "method": {"name": "r²SCAN with spin–orbit coupling", "program": "dft", "known_error": "In our tests on 11 semiconductors with no atom heavier than tellurium, r²SCAN's split-off energies were typically 5% under the measured ones (in Carrier and Wei, arXiv:cond-mat/0403409), while its gaps are usually too narrow, and its spin splittings have had only one test against measurement (Sakano et al., arXiv:1205.3005)."}, "notes": ["The bands, and so the gap, were made self-consistent with spin–orbit coupling, with no atom moved.", "The crystal has an inversion, which with time reversal keeps every level twofold, so no band's spins are split.", "Coordinates of k are in the reciprocal axes of the conventional cell.", "The remaining notes are on the crystal's structure and ground state.", "Where empty 5f levels set the gap, that in r²SCAN can be far narrower than a hybrid functional's, and we haven't tested it against measurement.", "With spin–orbit coupling a gap in r²SCAN is usually too narrow, so it needn't be nearer the real one than the gap without."], "structure": {"cell": {"a": 9.054, "c": 7.691}, "sites": [["Na", "18f", 0.0411, 0.2602, 0.6692], ["U", "3a", 0, 0, 0], ["O", "18f", 0.0486, 0.2091, 0.1592]], "relaxed_in": "r²SCAN", "starting_structure": "a guess, made by putting other elements into another crystal's structure, and relaxing or resizing it with learned potentials"}, "values": {"r²SCAN_gap_without_the_coupling_eV": 2.56, "r²SCAN_gap_with_the_coupling_eV": 2.25, "valence_top_at": "Γ", "conduction_bottom_at": "zone-boundary point k = (0, 1, 0.5)", "valence_spin_splitting_meV": 0, "valence_spin_splitting_coefficient_α_eV_Å": 0, "conduction_spin_splitting_meV": 0, "conduction_spin_splitting_coefficient_α_eV_Å": 0}, "ground_state": {"method": "r²SCAN", "program": "dft", "energy_above_hull_meV_per_atom": 0, "magnetic_order": "none"}, "notes_on_the_results": {"notes": ["Without the coupling, neither edge is a threefold level that lies clear of the other bands, so no split-off energy is given."]}, "run_times": {"this_property": ["r²SCAN+SOC single point with band energies (13 atoms, 4×4×4 k-mesh, with a search for the band edges over many further k-points): 15 s on 16 vCPUs (Intel Xeon)."]}}